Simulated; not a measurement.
{"formula": "CsPb2Br5", "space_group": "I4/mcm", "property": "relaxed structure and ground state", "method": {"name": "r²SCAN-L", "program": "VASP 6.6.1", "in_general": "The crystal is relaxed with density functional theory in VASP, a plane-wave PAW code, using r²SCAN-L, a meta-GGA functional that takes the density's Laplacian in place of the orbitals' kinetic energy, with spin. DFT starts from a learned potential's guess (PET-MAD or PET-OMat) where that lies near the starting structure, and from the starting structure too where the guess goes far. A few collinear magnetic orders are tried wherever a moment survives, and the relaxation keeps the starting symmetry unless such an order lowers it. All this is at 0 K, for perfectly ordered crystals, without zero-point energy, spin–orbit coupling, a Hubbard U or long-range dispersion forces. VASP gives the energies, forces and stresses, and our own optimiser moves the atoms and the cell, with the stress corrected for the finite cutoff. With moments it converges badly in VASP at these settings. In our tests on 16 small magnets a tenth of its runs failed, and only four crystals had a result after four or more hours on 16 CPUs. Four elements that it doesn't take here converged in it to energies that seem too low by over 0.1 eV per atom, and a compound could do the same.", "caveats": ["Spin–orbit coupling, which is left out, may narrow this gap. In our tests on 186 insulators with lead, pooled over methods from PBE and r²SCAN to hybrids and G₀W₀, it took 0.3 eV off the gap in the median, and up to 1.4.", "In our tests this functional took one or more elements, which it isn't run on, to energies that seem too low by over 0.1 eV per atom. A compound could do the same."]}, "values": {"volume_Å3_per_atom": 35.02, "density_g_per_cm3": 5.61, "formation_energy_eV_per_atom": -1.322, "band_gap_eV": 3.31, "least_direct_gap_eV": 3.47, "magnetic_order": "none"}, "structure": {"cell": {"a": 8.531, "c": 15.397}, "sites": [["Cs", "4a", 0, 0, 0.25], ["Pb", "8h", 0.1672, 0.6672, 0], ["Br", "4c", 0, 0, 0], ["Br", "16l", 0.1536, 0.6536, 0.3719]], "relaxed_in": "r²SCAN-L", "starting_structure": "a calculated one from the Materials Project", "before_relaxation": {"space_group": "I4/mcm", "cell": {"a": 8.537, "c": 15.586}, "sites": [["Cs", "4a", 0, 0, 0.25], ["Pb", "8h", 0.1674, 0.6674, 0], ["Br", "4c", 0, 0, 0], ["Br", "16l", 0.1538, 0.6538, 0.3736]]}}, "notes_on_the_results": {"notes": ["Relaxed CsPb₂Br₅: space group I4/mcm, 16 atoms in the primitive cell, 35.02 Å³ per atom, 5.61 g/cm³", "Neighbours: Cs has 10 Br (8 at 3.74 and 2 at 3.85 Å). Pb has 8 Br (2 at 2.93, 2 at 3.18 and 4 at 3.38 Å). Br1 has 4 Pb at 3.18 Å and 2 Cs at 3.85 Å. Br2 has 3 Pb (1 at 2.93 and 2 at 3.38 Å) and 2 Cs at 3.74 Å.", "Formation energy: −1.322 eV per atom, from bcc Cs (space group Im-3m), fcc Pb (space group Fm-3m) and solid Br₂ (space group Cmce).", "Magnetism: no moments survive from a start with parallel spins.", "Band gap (r²SCAN-L): 3.31 eV, indirect, from a point near k = (0.5, 0, 0.03) to the zone-boundary point k = (0, 0, 1). The least direct gap is 3.47 eV, at the zone-boundary point k = (0, 0, 1). Spin–orbit coupling, which is left out, may narrow this gap. In our tests on 186 insulators with lead, pooled over methods from PBE and r²SCAN to hybrids and G₀W₀, it took 0.3 eV off the gap in the median, and up to 1.4. Here k is in the reciprocal axes of the conventional cell."]}, "run_times": {"this_calculation": ["The learned potential PET-MAD, first guess at the structure, which DFT may not use (16 atoms): 8 s on 4 vCPUs (AMD EPYC).", "VASP, r²SCAN-L single point (16 atoms, 16 k-points, spin-polarised, light settings): 10 min on 4 vCPUs (AMD EPYC).", "The learned potential PET-OMat, finite-difference Hessian to precondition DFT's relaxation, 2 runs (16 atoms): 8 to 13 s each on 4 vCPUs (AMD EPYC).", "VASP, r²SCAN-L relaxation, 2 runs (16 atoms, 3 steps): 7.0 min (16 k-points) and 9.1 min (36 k-points) on 16 vCPUs.", "VASP, r²SCAN-L single point with band energies (16 atoms, 16 k-points, bands at 69 k-points): 9.0 min on 16 vCPUs (Intel Xeon).", "Together these used 7.4 vCPU-hours."]}}